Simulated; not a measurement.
{"formula": "CaHg(CO3)2", "space_group": "R-3", "property": "band gap", "method": {"name": "HSE06, without phonons or spin–orbit coupling, but for the values that name the coupling", "program": "dft", "known_error": "In our tests on 150 semiconductors to which it gave 1 to 4 eV, HSE06 missed the measured gap by 0.3 eV on average, and was up to about 1 eV too narrow in ionic ones."}, "notes": ["HSE06's band edges were sought on its k-mesh, at points where the ground state's bands lie at or near their edges, and where its own levels pointed to a narrower gap. So a place that symmetry doesn't fix is usually taken from those bands, and is only rough.", "The change that spin–orbit coupling makes to the gap is from HSE06 made self-consistent with it.", "Coordinates of k are in the reciprocal axes of the conventional cell."], "structure": {"cell": {"a": 5.039, "c": 16.746}, "sites": [["Ca", "3a", 0, 0, 0], ["Hg", "3b", 0, 0, 0.5], ["C", "6c", 0, 0, 0.2486], ["O", "18f", 0.0116, 0.2608, 0.7507]], "relaxed_in": "r²SCAN", "starting_structure": "a calculated one, made by putting other elements into a structure from the Materials Project or the Crystallography Open Database and relaxing it with the learned potential PET-OMat"}, "values": {"band_gap_eV": 3.78, "gap_type": "indirect", "valence_top_at": "zone-boundary point k = (0.5, 0, 0.5)", "conduction_bottom_at": "Γ", "least_direct_gap_eV": 4.62, "least_direct_gap_at": "near k = (0.04, 0.08, 0.05)", "band_gap_with_spin_orbit_eV": 3.76, "least_direct_gap_with_spin_orbit_eV": 4.59}, "ground_state": {"method": "r²SCAN", "program": "dft", "energy_above_hull_meV_per_atom": 0, "band_gap_eV": 2.56, "band_gap_with_spin_orbit_eV": 2.54, "magnetic_order": "none"}, "run_times": {"this_property": ["HSE06 single point with band energies, 2 runs (10 atoms): 6 s (81 k-points, bands at 4 k-points) and 11 s (32 k-points, bands at 1 k-point) on 16 vCPUs.", "HSE06+SOC single point with band energies (10 atoms, 32 k-points, bands at 1 k-point): 17 s on 16 vCPUs (AMD EPYC).", "Together these used 9.1 vCPU-minutes."]}}